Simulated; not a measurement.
{"formula": "HfS3", "space_group": "Cmcm", "property": "one free layer's structure and bands, and the energy to peel it off the crystal", "method": {"name": "r²SCAN+rVV10, with HSE06 for the gap that is marked so", "program": "dft", "known_error": "In our tests its exfoliation energies lay within the wide scatter of measurements for three crystals and 35% under the one measurement for a fourth, the gaps of 11 monolayers were on average a fifth narrower than tunnelling spectra give on a substrate (which itself narrows them), and the ionisation energies of three dichalcogenides were within 0.15 eV of the usual values on a substrate, so that with the narrow gaps their affinities came out 0.4 to 0.6 eV too large, while wide-gap BN's ionisation energy was 1.5 eV too small. Those tests were all without HSE06."}, "notes": ["X lies along the layer's a, and Y along its b.", "The layer's other figures leave out spin–orbit coupling.", "The shortest contact between the crystal's layers is S–S.", "The layer was relaxed with about 14 Å of vacuum between its images, keeping its symmetry, and wasn't tested for distortions or unstable vibrations. Its cell is converged to about 0.3% by its stress, with any steps made between relaxations in fixed cells.", "The space group and the ground state are the bulk crystal's, as are the sizes of the errors in the later notes, though their warnings about the method hold for the layer too.", "The remaining notes are on the crystal's structure and ground state.", "The gap in r²SCAN+rVV10 is typically 20 to 30% too narrow, by our tests."], "caution": "Some of these results are doubtful; see the notes after them.", "structure": {"free_layer": {"layer_group_in_its_standard_setting": "pmmn", "cell": {"a": 3.594, "b": 5.111, "gamma": 90.0}, "columns": ["element", "x", "y", "height_Å"], "atoms": [["Hf", 0.25, 0.75, -1.379], ["Hf", 0.75, 0.25, 1.379], ["S", 0.75, 0.5465, -2.933], ["S", 0.75, 0.9536, -2.933], ["S", 0.25, 0.25, -0.474], ["S", 0.75, 0.75, 0.474], ["S", 0.25, 0.0465, 2.933], ["S", 0.25, 0.4535, 2.933]], "relaxed_in": "r²SCAN+rVV10"}, "bulk_crystal": {"cell": {"a": 5.1, "b": 18.193, "c": 3.596}, "sites": [["Hf", "4c", 0, 0.1742, 0.25], ["S", "4c", 0, 0.7239, 0.25], ["S", "8g", 0.2042, 0.9111, 0.25]], "relaxed_in": "r²SCAN+rVV10", "starting_structure": "a calculated one from the Alexandria database"}}, "values": {"exfoliation_energy_meV_per_Å2": 17.6, "exfoliation_energy_meV_per_atom": 40, "exfoliation_energy_from_a_better_stacking_meV_per_Å2": 20.9, "layer_band_gap_eV": 1.46, "layer_gap_is_direct": null, "layer_least_direct_gap_eV": 1.49, "layer_least_direct_gap_at": "Γ", "layer_band_gap_hse06_eV": 2.0, "layer_band_gap_with_spin_orbit_eV": 1.46, "layer_ionisation_energy_eV": 6.25, "layer_electron_affinity_eV": 4.78, "layer_magnetic_order": "none", "layer_thickness_between_outermost_nuclei_Å": 5.87, "layer_strain_when_freed_percent": {"least": -0.1, "greatest": 0.2}, "layer_spacing_in_the_crystal_Å": 9.1, "shortest_contact_between_layers_Å": 3.7}, "ground_state": {"method": "r²SCAN+rVV10", "program": "dft", "energy_above_hull_meV_per_atom": 8, "magnetic_order": "none"}, "notes_on_the_results": {"notes": ["By an estimate from runs of rigid layers, the crystal would gain 3.3 meV/Å² by sliding its layers to another stacking.", "The layer's gap comes out indirect, with its valence top at a point 0.4 of the way from Γ to Y and its conduction bottom at Γ, but by under 0.1 eV, too little for the method to settle.", "In HSE06, by the DFT code, at the same positions and without spin–orbit coupling, the layer's gap is 2.00 eV, direct or nearly so. The crystal's gap in HSE06 is 1.79 eV.", "In the DFT code's r²SCAN+rVV10, the layer's gap is 1.46 eV with spin–orbit coupling and 1.46 eV without.", "The remaining notes are on the crystal's structure and ground state.", "The crystal lies 8 meV per atom above another structure of this formula, one from the Materials Project in space group P2_1/m."]}, "run_times": {"this_property": ["r²SCAN+rVV10 single point, 25 runs (8 atoms): from 5 s (35 k-points, cell with vacuum) to 14 s (105 k-points) on 4 vCPUs, summing to 4.5 min.", "r²SCAN+rVV10 relaxation in a fixed cell, 4 runs (8 atoms, 35 k-points, cell with vacuum): from 11 s (5 steps) to 13 s (4 steps) on 4 vCPUs (AMD EPYC), summing to 47 s.", "r²SCAN+rVV10 single point with band energies, 2 runs (8 atoms, bands at 55 k-points): 7 s (30 k-points) and 8 s (35 k-points, cell with vacuum) on 16 vCPUs (AMD EPYC).", "r²SCAN+rVV10 single point with band energies, 2 runs (8 atoms, bands at 32 k-points): 16 s (30 k-points) and 20 s (35 k-points, cell with vacuum) on 4 vCPUs (Intel Xeon).", "HSE06 single point with band energies, 2 runs (8 atoms): 26 s (96 k-points, bands at 1 k-point) and 29 s (50 k-points, bands at 4 k-points) on 16 vCPUs (AMD EPYC).", "r²SCAN+rVV10+SOC single point with band energies (8 atoms, 20 k-points, bands at 12 k-points, cell with vacuum): 10 s on 16 vCPUs (AMD EPYC).", "Together these used 45 vCPU-minutes."]}}